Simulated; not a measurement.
{"formula": "Ca19In8N7", "space_group": "Fm-3m", "property": "surface energy and work function", "of": {"face": "(1 1 1)", "terminations": ["N, with Ca6In3 at 1.45 Å beneath it as cut", "Ca6In3, with 3 N at 1.31 Å beneath it as cut"]}, "method": {"name": "r²SCAN on a slab", "program": "dft", "known_error": "In our r²SCAN tests on four faces of Fe and Ni, work functions were 0.25 to 1.0 eV too low, and Fe's mean surface energy matched measurement; other magnets' are untested."}, "notes": ["The slab was started in the crystal's magnetic order, and no other was tried at the face.", "The surface stress is rough: in our test on one face of a metal, it went from 0.8 to 1.9 N/m with the mesh and the thickness.", "The cut breaks 19.3 Ca–In (3.50 to 3.64 Å) and 3.2 Ca–N (2.44 Å) bonds per nm², for the two new faces together.", "The slab's two sides differ, so its energy and stress are their means, and any pair of numbers is in the order of the terminations.", "The slab is bare and stoichiometric. A learned potential (PET-OMat) chose its cut and starting positions, from which r²SCAN relaxed it, with its middle held. A reconstruction may have been missed, and no other thickness was tried."], "caution": "Some of these results are doubtful; see the notes after them.", "values": {"mean_surface_energy_J_per_m2": 0.85, "work_function_eV": [2.94, 3.09], "mean_tensile_surface_stress_averaged_over_directions_N_per_m": -0.2, "outer_atoms_move_out_from_slab_middle_A": [{"N": -2.31}, {"In": -0.14, "Ca": -0.03}]}, "structure": {"cell": {"a": 14.675}, "sites": [["Ca", "4a", 0, 0, 0], ["Ca", "24e", 0.3337, 0, 0], ["Ca", "48h", 0, 0.1635, 0.1635], ["In", "32f", 0.3246, 0.3246, 0.3246], ["N", "4b", 0.5, 0.5, 0.5], ["N", "24e", 0.174, 0, 0]], "relaxed_in": "r²SCAN", "starting_structure": "a calculated one from the Materials Project", "slab": {"atoms": 68, "thickness_A": 16.9, "surface_cell": {"a": 10.38, "b": 10.38, "gamma": 120.0}}}, "ground_state": {"method": "r²SCAN", "program": "dft", "energy_above_hull_meV_per_atom": 0, "magnetic_order": "ferromagnetic", "kind_of_order_is_decided_in_this_method": false}, "notes_on_the_results": {"notes": ["Relaxing forms new In–N bonds of 2.15 Å.", "It moves N atoms by up to 2.3 Å, so the values are of a face that has rearranged, and may no longer end as it was cut.", "The remaining notes are on the crystal's structure and ground state.", "The magnetic order is undecided, since no order with opposed spins was tried. DFT often gives a metal weak moments that the real one lacks, so this one's may not be real.", "The ground state's bands, in r²SCAN, touch or overlap only slightly, and that functional can close a real gap."]}, "run_times": {"this_property": ["The learned potential PET-OMat, first guess at the structure, which DFT may not use (34 atoms): 14 s on 4 vCPUs (AMD EPYC).", "The learned potential PET-OMat, screening and relaxations of candidate slabs, 4 runs: from 47 s (at most 96 atoms, 1 face) to 3.7 min (at most 144 atoms, 4 faces) on 16 vCPUs (AMD EPYC), summing to 7.2 min.", "r²SCAN relaxation in a fixed cell, 4 runs (68 atoms, spin-polarised, cell with vacuum): from 2.5 min (16 k-points, 5 steps) to 5.2 min (12 k-points, 6 steps) on 16 vCPUs (AMD EPYC), summing to 13 min.", "r²SCAN single point, 8 runs: from 75 s (34 atoms, 324 k-points) to 11 min (34 atoms, 312 k-points, spin-polarised) on 16 vCPUs (AMD EPYC), summing to 39 min.", "Together these used 16 vCPU-hours.", "These runs were for 4 cuts of its faces together."]}}